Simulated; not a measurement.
{"series": "Binding of L, with a charge of −4, to give Ga(III) with 1 × L, at a net charge of −1", "what_changes": "the ligand L", "about": "These values are gathered from the members' own records, and the series may have further members that aren't given here. A pair of members is compared in the methods that have both. The methods disagree on it if two put it in opposite orders, each by more than any stated margin, and it's otherwise too close to tell if one is within that margin. Signs are counted likewise. A percentage is null where the mean size is within the margin. Agreement between methods doesn't show that they're right.", "quantities": [{"quantity": "log₁₀ K of binding, with 12 outer waters", "methods_and_checks": ["Single points in def2-TZVPD and SMD water, with any CCSD(T) in a local approximation (DLPNO) and near its basis limit, on B3LYP-D4's structures and vibrations of the lowest forms that a learned potential proposed, at 25 °C. Any CCSD(T) has ωB97M-V's outer waters. All methods share their arrangements, which scatter by about 6 kJ/mol a solute, so small differences between members may be chance. Against 553 binding constants that were measured, or follow from measured constants, ωB97M-V's values with 12 outer waters were 2.5 powers of ten off on average (50% of their mean size), with a mean error of +1.8. The other methods' average misses were: PBE0-D3(BJ) 3.3, r²SCAN-D4 2.9, CCSD(T) 2.5 (on 131). Between like-charged cases that differ only in the ion or the ligand, the 2741 changes were off by 67% of their measured mean size, and 92% of the 1754 of a power of ten or more had the right sign. Within one oxidation state, the 2708 changes were off by 67% of their measured mean size, and 92% of the 1736 of a power of ten or more had the right sign. The check of ωB97M-V, whose marks were 2 powers of ten, 50% and 85%, was missed."], "members": [{"member": "1-hydroxyethane-1,1-diphosphonate, as C₂H₄O₇P₂⁴⁻", "note": "[Ga(H₂O)₆]³⁺ + C₂H₄O₇P₂⁴⁻ ⇌ [Ga(C₂H₅O₇P₂)(OH)(H₂O)₂]⁻ + 3 H₂O.", "ωB97M-V": 15.7, "PBE0-D3(BJ)": 19.1, "r²SCAN-D4": 15.3}, {"member": "ethylenediaminetetraacetate, as C₁₀H₁₂N₂O₈⁴⁻", "note": "[Ga(H₂O)₆]³⁺ + C₁₀H₁₂N₂O₈⁴⁻ ⇌ [Ga(C₁₀H₁₂N₂O₈)]⁻ + 6 H₂O. Its record lists a doubt.", "ωB97M-V": 37.8, "PBE0-D3(BJ)": 41.4, "r²SCAN-D4": 38.0}, {"member": "pyrophosphate, as P₂O₇⁴⁻", "note": "[Ga(H₂O)₆]³⁺ + P₂O₇⁴⁻ ⇌ [Ga(HP₂O₇)(OH)(H₂O)₃]⁻ + 2 H₂O.", "ωB97M-V": 15.3, "PBE0-D3(BJ)": 16.8, "r²SCAN-D4": 15.0}], "agreement": {"margin": 0.5, "all methods": {"on_each_member's_sign": {"agree": 3, "disagree": 0}, "on_each_pair's_order": {"agree": 2, "disagree": 0, "too_close_to_tell": 1}}, "PBE0-D3(BJ) against ωB97M-V": {"on_each_member's_sign": {"agree": 3, "disagree": 0}, "on_each_pair's_order": {"agree": 2, "disagree": 0, "too_close_to_tell": 1}, "mean_difference": 2.83, "mean_absolute_difference_as_percent_of_the_mean_size": 12.4, "mean_absolute_difference_in_changes_between_members_as_percent_of_their_mean_size": 9.3}, "r²SCAN-D4 against ωB97M-V": {"on_each_member's_sign": {"agree": 3, "disagree": 0}, "on_each_pair's_order": {"agree": 2, "disagree": 0, "too_close_to_tell": 1}, "mean_difference": -0.167, "mean_absolute_difference_as_percent_of_the_mean_size": 1.3, "mean_absolute_difference_in_changes_between_members_as_percent_of_their_mean_size": 2.7}}}, {"quantity": "log₁₀ K of binding, with no outer waters", "methods_and_checks": ["Single points in def2-TZVPD and SMD water, with any CCSD(T) in a local approximation (DLPNO) and near its basis limit, on B3LYP-D4's structures and vibrations of the lowest forms that a learned potential proposed, at 25 °C. Each species' form was chosen by ωB97M-V, allowing for outer waters, and so needn't be its lowest without them, or in another method. Against 553 binding constants that were measured, or follow from measured constants, ωB97M-V's values with no outer waters were 9.3 powers of ten off on average (185% of their mean size), with a mean error of +9.3. The other methods' average misses were: PBE0-D3(BJ) 10.0, r²SCAN-D4 10.1, LC-ωPBE-D3(BJ) 10.4, CCSD(T) 9.1 (on 188). Between like-charged cases that differ only in the ion or the ligand, the 2741 changes were off by 121% of their measured mean size, and 93% of the 1754 of a power of ten or more had the right sign. Within one oxidation state, the 2708 changes were off by 120% of their measured mean size, and 93% of the 1736 of a power of ten or more had the right sign. The check of ωB97M-V, whose marks were 2 powers of ten, 50% and 85%, was missed."], "members": [{"member": "1-hydroxyethane-1,1-diphosphonate, as C₂H₄O₇P₂⁴⁻", "note": "[Ga(H₂O)₆]³⁺ + C₂H₄O₇P₂⁴⁻ ⇌ [Ga(C₂H₅O₇P₂)(OH)(H₂O)₂]⁻ + 3 H₂O.", "ωB97M-V": 51.4, "PBE0-D3(BJ)": 54.5, "r²SCAN-D4": 52.0, "LC-ωPBE-D3(BJ)": 53.7}, {"member": "ethylenediaminetetraacetate, as C₁₀H₁₂N₂O₈⁴⁻", "note": "[Ga(H₂O)₆]³⁺ + C₁₀H₁₂N₂O₈⁴⁻ ⇌ [Ga(C₁₀H₁₂N₂O₈)]⁻ + 6 H₂O. Its record lists a doubt.", "ωB97M-V": 71.0, "PBE0-D3(BJ)": 72.1, "r²SCAN-D4": 69.8, "LC-ωPBE-D3(BJ)": 75.5}, {"member": "pyrophosphate, as P₂O₇⁴⁻", "note": "[Ga(H₂O)₆]³⁺ + P₂O₇⁴⁻ ⇌ [Ga(HP₂O₇)(OH)(H₂O)₃]⁻ + 2 H₂O.", "ωB97M-V": 47.3, "PBE0-D3(BJ)": 49.1, "r²SCAN-D4": 49.1, "LC-ωPBE-D3(BJ)": 48.1}], "agreement": {"margin": 0.5, "all methods": {"on_each_member's_sign": {"agree": 3, "disagree": 0}, "on_each_pair's_order": {"agree": 3, "disagree": 0}}, "PBE0-D3(BJ) against ωB97M-V": {"on_each_member's_sign": {"agree": 3, "disagree": 0}, "on_each_pair's_order": {"agree": 3, "disagree": 0}, "mean_difference": 2.0, "mean_absolute_difference_as_percent_of_the_mean_size": 3.5, "mean_absolute_difference_in_changes_between_members_as_percent_of_their_mean_size": 8.4}, "r²SCAN-D4 against ωB97M-V": {"on_each_member's_sign": {"agree": 3, "disagree": 0}, "on_each_pair's_order": {"agree": 3, "disagree": 0}, "mean_difference": 0.4, "mean_absolute_difference_as_percent_of_the_mean_size": 2.1, "mean_absolute_difference_in_changes_between_members_as_percent_of_their_mean_size": 12.7}, "LC-ωPBE-D3(BJ) against ωB97M-V": {"on_each_member's_sign": {"agree": 3, "disagree": 0}, "on_each_pair's_order": {"agree": 3, "disagree": 0}, "mean_difference": 2.53, "mean_absolute_difference_as_percent_of_the_mean_size": 4.5, "mean_absolute_difference_in_changes_between_members_as_percent_of_their_mean_size": 15.6}}}, {"quantity": "the product's shortest bond from the centre to that ligand, in Å", "methods_and_checks": ["B3LYP-D4 in C-PCM water, with no outer waters. Each species' form was chosen by ωB97M-V, allowing for outer waters, and so needn't be its lowest without them, or in another method."], "members": [{"member": "1-hydroxyethane-1,1-diphosphonate, as C₂H₄O₇P₂⁴⁻", "note": "In [Ga(C₂H₅O₇P₂)(OH)(H₂O)₂]⁻.", "B3LYP-D4": 1.882}, {"member": "ethylenediaminetetraacetate, as C₁₀H₁₂N₂O₈⁴⁻", "note": "In [Ga(C₁₀H₁₂N₂O₈)]⁻.", "B3LYP-D4": 1.958}, {"member": "pyrophosphate, as P₂O₇⁴⁻", "note": "In [Ga(HP₂O₇)(OH)(H₂O)₃]⁻.", "B3LYP-D4": 1.953}]}]}